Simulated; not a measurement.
{"material": "C2/c Cu₆Sn₅(110) on Pmmn Cu₃Ge(001)", "family": "joints between two conductors", "design": {"substrate": "Cu3Ge", "film": "Cu6Sn5", "fit": 1}, "method": "One abrupt interface between two stoichiometric slabs in vacuum, at 0 K, with the film strained to the substrate. Indices are on the axes of each space group's standard setting. Each crystal was relaxed beforehand in r²SCAN+rVV10 in VASP. The learned potential PET-MAD ranked its faces and endings, and with D3 chose the arrangement, and but for magnetic metals and some other magnets set the film's thinning and inner displacements and each slab's far face, which DFT holds as they are. r²SCAN+rVV10 in our DFT code (PAW, 480 eV, dipole correction) relaxed up to 6 Å on each side of the interface, and the same atoms of each slab alone, for up to three pairs of endings. The values are those of the pair with the highest work of separation less the cost of its two cuts, which is the potential's less what the bare slabs gain in DFT.", "check_against_measurements": {"summary": "The works were compared with published values for 30 pairs. The 6 pairs of solid elements, whose values rest on estimated surface energies, were 0.27 J/m² off (root mean square), but the 24 of a metal on a carbide, nitride or boride, mostly measured as liquid drops and then raised by 28% (the median by which the solid metals' calculated surface energies exceed their liquids' measured surface tensions), were 1.3 J/m² too high on average, and their differences hardly beat predicting none (1.15 against 1.26 J/m²). The work functions of 41 faces, nearly all of elements, were 0.31 eV off, and 0.11 eV too low on average. Works between other compounds, and the distance, are unchecked. About a fifth of the library was added after this comparison: most of its magnets, ordered alloys and semimetals, every crystal of over 24 atoms, and those with Pr, Nd or a noble gas.", "properties": {"work of separation": {"bar": "missed, with an error in a change of 1.18 J/m², against a bar of 0.45 and 1.44 for predicting no change", "least_change_taken_as_resolved": "1.45 J/m²"}, "contact potential": {"bar": "missed, with an error in a change of 0.41 eV, against a bar of 0.30 and 0.82 for predicting no change", "least_change_taken_as_resolved": "0.45 eV"}}}, "warnings": ["Nothing tests how far the two crystals would react in time, or whether this interface could be grown. Other faces, endings or oxygen contents can give very different values."], "caution": "Some of these results are doubtful; see the notes after them.", "substrate": {"formula": "Cu3Ge", "space_group": "Pmmn", "lattice_lengths_A": [4.158, 5.218, 4.519], "face": "(001)", "cells_in_the_ending": 1, "outer_planes_before_relaxing": "Cu₂, CuGe at 0.8 Å, CuGe at 2.3 Å", "on_the_relaxed_bare_face": "each element's outermost atom lies at a depth of 0.0 Å for Cu and 0.3 Å for Ge", "bare_work_function_eV": 4.59}, "film": {"formula": "Cu6Sn5", "space_group": "C2/c", "lattice_lengths_A": [10.944, 7.237, 9.824], "face": "(110)", "cells_in_the_ending": 1, "outer_planes_before_relaxing": "Cu₂, Sn at 0.3 Å, Cu₂Sn₂ at 1.3 Å, Cu at 1.6 Å", "on_the_relaxed_bare_face": "each element's outermost atom lies at a depth of 0.0 Å for Sn and 0.2 Å for Cu", "note": "The lattice lengths are the unstrained crystal's, and the bare levels the strained film's.", "bare_work_function_eV": 4.44}, "fit": "1 cell of Cu₆Sn₅(110) on 3 of Cu₃Ge(001), with [1-10] along [110], in 65.1 Å² and 116 atoms; the film is strained by +2.0% and −0.2% in the plane and −0.6% along its normal", "values": {"work_of_separation_J_per_m2": 1.99, "shortest_distance_across_A": 2.4, "contact_potential_eV": -0.15}, "standard_errors": {"work_of_separation_J_per_m2": 0.05, "contact_potential_eV": 0.04, "shortest_distance_across_A": 0.01}, "definitions": {"work_of_separation_J_per_m2": "The energy to part the interface into two relaxed slabs, with the film still strained.", "shortest_distance_across_A": "The shortest distance between an atom of the substrate and one of the film.", "contact_potential_eV": "The film's work function less the substrate's, on the bare faces that join.", "standard_errors": "Rough allowances for tied endings, a field in a slab, charge in r²SCAN's bands or a semimetal's gap on the k-mesh. They aren't statistical, and leave out the method's own error."}, "search": ["the learned potential PET-MAD, with D3's dispersion, relaxed 48 placings of 6 pairs of endings, and has a work of separation of 2.29 J/m² for this one", "Cu₃Ge ends, before relaxing and in one cell of its face, in Cu₂, CuGe at 0.8 Å, CuGe at 2.3 Å", "Cu₆Sn₅ ends, before relaxing and in one cell of its face, in Cu₂, Sn at 0.3 Å, Cu₂Sn₂ at 1.3 Å, Cu at 1.6 Å"], "other_endings": ["in the same DFT with Cu₃Ge ending in CuGe, Cu₂ at 0.8 Å, Cu₂ at 2.3 Å, CuGe at 3.0 Å, which ranks 0.01 J/m² behind: contact potential −0.24 eV and work of separation 1.90 J/m², with a bare work function of 4.68 eV for Cu₃Ge and Cu–Cu nearest across (its joined cell's furthest atom, of Sn, moved 0.31 Å; less sure, for a rearranged bare slab)", "in the same DFT with Cu₆Sn₅ ending in CuSn, Cu₂Sn₂ at 1.0 Å, Cu at 1.3 Å, Sn at 1.9 Å (the cut goes through a plane of Cu₂Sn, and leaves it partly filled, with CuSn), which ranks 0.14 J/m² behind: contact potential −0.15 eV and work of separation 1.85 J/m², with a bare work function of 4.44 eV for Cu₆Sn₅ and Cu–Cu nearest across (its joined cell's furthest atom, of Sn, moved 0.54 Å)", "another pair of endings ties with the first, in this ranking or in the potential's alone, so its values could have come first"], "bonding": "shortest distance across 2.40 Å (Cu–Cu, the film's atom first); contacts within 1.17 times their covalent radii and 0.7 Å of both atoms' shortest: Cu–Cu 20.0 per nm² at 2.40–2.67 Å, Cu–Ge 4.6 per nm² at 2.41–2.71 Å, Sn–Cu 12.3 per nm² at 2.61–3.00 Å", "structure": {"cell_A": [[4.158, 5.218, 0.0], [-8.315, 5.218, 0.0], [0.0, 0.0, 38.4]], "symbols": "Cu Cu Ge Cu Cu Ge Cu Cu Cu Cu Ge Cu Cu Ge Cu Cu Cu Cu Ge Cu Cu Ge Cu Cu Cu Cu Ge Cu Cu Ge Cu Cu Cu Cu Ge Cu Cu Ge Cu Cu Cu Cu Ge Cu Cu Ge Cu Cu Cu Cu Ge Cu Cu Ge Cu Cu Cu Cu Ge Cu Cu Ge Cu Cu Cu Cu Ge Cu Cu Ge Cu Cu Sn Sn Cu Cu Sn Sn Sn Cu Cu Cu Sn Cu Cu Sn Cu Cu Cu Sn Sn Sn Cu Cu Sn Sn Cu Cu Sn Sn Sn Cu Cu Cu Sn Cu Cu Sn Cu Cu Cu Sn Sn Sn Cu Cu", "substrate_atoms": 72, "positions_from_the_learned_potential_A": [[-2.08, 6.53, 7.04], [-2.08, 9.13, 7.04], [-4.16, 7.83, 7.39], [-4.16, 5.22, 7.55], [-2.08, 7.83, 9.19], [-2.08, 5.22, 9.18], [-4.16, 6.53, 9.8], [-4.16, 9.12, 9.8], [-2.08, 6.52, 11.35], [-6.24, 3.92, 11.35], [-4.16, 7.83, 12.02], [-4.16, 5.22, 12.06], [-2.08, 7.83, 13.55], [-2.08, 5.22, 13.59], [-4.16, 6.52, 14.28], [-4.15, 9.14, 14.3], [-2.08, 6.54, 15.75], [-6.24, 3.93, 15.82], [-4.15, 7.82, 16.49], [-4.19, 5.24, 16.53], [-2.11, 7.76, 18.01], [-2.09, 5.23, 17.89], [-4.27, 6.63, 19.11], [-4.14, 9.14, 18.7], [-6.24, 6.53, 7.04], [2.08, 3.91, 7.04], [-0.0, 2.61, 7.39], [0.0, 0.0, 7.55], [2.08, 2.61, 9.19], [-6.24, 5.22, 9.18], [-0.0, 1.31, 9.8], [-0.0, 3.9, 9.8], [-6.24, 6.52, 11.35], [2.08, 3.92, 11.35], [-0.0, 2.61, 12.02], [0.0, 0.0, 12.06], [2.08, 2.61, 13.55], [-6.24, 5.22, 13.59], [-0.0, 1.29, 14.29], [0.01, 3.92, 14.29], [-6.23, 6.51, 15.75], [2.09, 3.92, 15.77], [0.01, 2.62, 16.47], [0.01, 0.04, 16.55], [-6.23, 7.75, 17.92], [-6.22, 5.24, 18.18], [0.02, 1.36, 18.83], [-0.11, 3.94, 18.87], [-2.08, 1.31, 7.04], [-2.08, 3.91, 7.04], [-4.16, 2.61, 7.39], [0.0, 5.22, 7.55], [-2.08, 2.61, 9.19], [2.08, 5.22, 9.18], [-0.0, 6.53, 9.8], [-4.16, 3.9, 9.8], [2.08, 6.52, 11.35], [-2.08, 3.92, 11.35], [-0.0, 7.83, 12.02], [-0.0, 5.22, 12.06], [-2.08, 2.61, 13.55], [2.08, 5.22, 13.59], [-0.0, 6.51, 14.29], [-4.17, 3.92, 14.29], [2.07, 6.52, 15.75], [-2.08, 3.9, 15.74], [-0.01, 7.83, 16.48], [0.03, 5.2, 16.55], [-2.06, 2.56, 17.93], [2.07, 5.2, 18.07], [0.05, 6.63, 18.8], [-4.18, 4.01, 18.75], [-5.75, 5.4, 31.36], [-4.27, 8.37, 30.99], [-4.07, 3.55, 30.44], [0.13, 0.72, 30.41], [0.31, 3.48, 30.46], [-2.29, 1.8, 29.76], [-1.75, 7.14, 29.69], [-1.94, 4.48, 29.41], [-6.17, 7.11, 29.29], [2.54, 4.51, 29.25], [-4.48, 5.2, 28.55], [0.17, 5.3, 28.33], [-4.01, 7.9, 28.23], [-7.69, 5.32, 27.88], [-2.21, 5.99, 27.3], [-1.83, 8.58, 27.18], [2.25, 6.03, 27.13], [1.76, 3.3, 27.07], [-1.45, 3.44, 26.97], [-0.02, 6.92, 26.08], [-3.94, 4.41, 26.05], [0.12, 1.65, 25.76], [-3.79, 7.25, 25.61], [-6.3, 4.99, 25.03], [-1.99, 5.33, 24.77], [-6.16, 7.78, 24.5], [2.42, 5.24, 24.58], [-0.35, 3.52, 23.71], [-3.69, 3.65, 23.41], [0.09, 6.17, 23.59], [-4.07, 8.78, 23.47], [0.47, 1.03, 23.31], [-2.31, 6.94, 22.53], [-1.91, 1.63, 22.45], [-6.1, 4.42, 22.47], [-5.59, 7.07, 21.91], [-2.01, 8.67, 20.24], [-4.1, 5.07, 21.13], [0.11, 2.53, 21.14], [-4.23, 10.21, 21.09], [0.44, 5.34, 21.14], [-2.38, 3.18, 20.44], [-2.01, 6.07, 20.11], [2.11, 3.56, 20.08]], "relaxed_positions_A": [[-2.08, 6.53, 7.04], [-2.08, 9.13, 7.04], [-4.16, 7.83, 7.39], [-4.16, 5.22, 7.55], [-2.08, 7.83, 9.19], [-2.08, 5.22, 9.18], [-4.16, 6.53, 9.8], [-4.16, 9.12, 9.8], [-2.08, 6.52, 11.35], [-6.24, 3.92, 11.35], [-4.16, 7.83, 12.02], [-4.16, 5.22, 12.06], [-2.08, 7.83, 13.55], [-2.08, 5.22, 13.59], [-4.16, 6.52, 14.3], [-4.15, 9.14, 14.32], [-2.08, 6.54, 15.77], [-6.23, 3.92, 15.83], [-4.15, 7.83, 16.52], [-4.18, 5.24, 16.56], [-2.12, 7.77, 18.06], [-2.09, 5.22, 17.95], [-4.25, 6.59, 19.07], [-4.12, 9.14, 18.77], [-6.24, 6.53, 7.04], [2.08, 3.91, 7.04], [-0.0, 2.61, 7.39], [0.0, 0.0, 7.55], [2.08, 2.61, 9.19], [-6.24, 5.22, 9.18], [-0.0, 1.31, 9.8], [-0.0, 3.9, 9.8], [-6.24, 6.52, 11.35], [2.08, 3.92, 11.35], [0.0, 2.61, 12.02], [0.0, 0.0, 12.06], [2.08, 2.61, 13.55], [-6.24, 5.22, 13.59], [0.01, 1.29, 14.31], [0.0, 3.91, 14.31], [-6.23, 6.52, 15.78], [2.09, 3.93, 15.79], [0.01, 2.61, 16.51], [0.02, 0.02, 16.57], [-6.22, 7.78, 17.98], [-6.22, 5.24, 18.19], [0.05, 1.36, 18.85], [-0.1, 3.92, 18.94], [-2.08, 1.31, 7.04], [-2.08, 3.91, 7.04], [-4.16, 2.61, 7.39], [0.0, 5.22, 7.55], [-2.08, 2.61, 9.19], [2.08, 5.22, 9.18], [-0.0, 6.53, 9.8], [-4.16, 3.9, 9.8], [2.08, 6.52, 11.35], [-2.08, 3.92, 11.35], [0.0, 7.83, 12.02], [0.0, 5.22, 12.06], [-2.08, 2.61, 13.55], [2.08, 5.22, 13.59], [-0.0, 6.51, 14.3], [-4.17, 3.91, 14.31], [2.08, 6.52, 15.77], [-2.08, 3.9, 15.77], [-0.01, 7.82, 16.52], [0.03, 5.2, 16.58], [-2.05, 2.57, 17.98], [2.08, 5.2, 18.11], [0.05, 6.6, 18.83], [-4.19, 3.98, 18.78], [-5.79, 5.41, 31.43], [-4.3, 8.38, 31.06], [-4.11, 3.56, 30.51], [0.1, 0.73, 30.48], [0.27, 3.48, 30.53], [-2.33, 1.81, 29.83], [-1.79, 7.15, 29.76], [-1.98, 4.49, 29.48], [-6.21, 7.11, 29.36], [2.5, 4.51, 29.32], [-4.52, 5.21, 28.62], [0.13, 5.3, 28.4], [-4.05, 7.9, 28.3], [-7.73, 5.33, 27.96], [-2.25, 6.0, 27.37], [-1.87, 8.59, 27.25], [2.21, 6.04, 27.2], [1.72, 3.31, 27.15], [-1.49, 3.44, 27.04], [-0.06, 6.93, 26.15], [-3.97, 4.42, 26.12], [0.08, 1.66, 25.83], [-3.83, 7.25, 25.68], [-6.34, 4.99, 25.09], [-2.01, 5.33, 24.84], [-6.19, 7.77, 24.57], [2.4, 5.24, 24.63], [-0.36, 3.53, 23.79], [-3.7, 3.68, 23.48], [0.08, 6.19, 23.66], [-4.09, 8.79, 23.54], [0.44, 1.05, 23.38], [-2.34, 6.94, 22.6], [-1.92, 1.62, 22.51], [-6.11, 4.42, 22.53], [-5.6, 7.07, 21.98], [-1.99, 8.74, 20.29], [-4.11, 5.09, 21.17], [0.1, 2.54, 21.19], [-4.24, 10.23, 21.17], [0.42, 5.34, 21.21], [-2.4, 3.2, 20.51], [-2.01, 6.14, 20.17], [2.11, 3.58, 20.15]], "largest_force_eV_per_A": 0.011}, "notes_on_the_results": {"warnings": ["The joined cell has rearranged, moving an atom of Cu in Cu₆Sn₅ by 2.3 Å, and another search could end elsewhere.", "Alone, the slab of Cu₆Sn₅ has rearranged, moving an atom of Cu by 2.8 Å. Its bare levels are that slab's, and the work is measured against it."]}, "run_times": ["structure search with the learned potential PET-MAD and D3 (116 atoms): 393 s on 16 vCPUs (AMD EPYC).", "r²SCAN+rVV10 relaxation of a slab in our DFT code, 7 runs (44 to 116 atoms): 73 to 356 s each on 16 vCPUs (AMD EPYC, Intel Xeon).", "r²SCAN+rVV10 single point of a slab in our DFT code, 7 runs (44 to 116 atoms): 79 to 945 s each on 16 vCPUs (AMD EPYC, Intel Xeon)."]}